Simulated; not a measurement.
{"formula": "RbCeCuBr6", "space_group": "P-1", "property": "a calculation that gave no result", "of": {"calculation": "a calculation of field gradients", "settings": {"element": "Cu", "spin_orbit": false}}, "method": {"name": "a calculation of field gradients, for the crystal as relaxed in r²SCAN+rVV10", "program": "dft"}, "notes": ["The remaining notes are on the crystal's structure and ground state.", "r²SCAN leaves the 4f electron of trivalent Ce at the Fermi level, which can make an insulator a metal. A partly filled 4f shell has several states in r²SCAN, and a calculation can end in one that is up to 0.1 eV per atom above the lowest. r²SCAN binds monovalent Cu in halides too weakly against divalent Cu and the metal, by 0.3 to 0.5 eV for each Cu atom in our tests against measurement. So it makes the real CuCl, CuBr and CuI unstable, and halides with less Cu too stable.", "Without a U, r²SCAN+rVV10 can turn an insulating oxide or halide with moments into a metal.", "r²SCAN+rVV10 can give a metal moments that are too large, or that the real one lacks, and can choose the wrong order."], "structure": {"cell": {"a": 6.899, "b": 6.915, "c": 14.886, "alpha": 92.65, "beta": 93.85, "gamma": 114.51}, "sites": [["Rb", "1a", 0, 0, 0], ["Rb", "1b", 0, 0, 0.5], ["Ce", "2i", 0.3554, 0.6577, 0.2495], ["Cu", "2i", 0.2773, 0.6601, 0.7698], ["Br", "2i", 0.0041, 0.6041, 0.1256], ["Br", "2i", 0.0209, 0.3176, 0.3295], ["Br", "2i", 0.3226, 0.4256, 0.6471], ["Br", "2i", 0.3553, 0.0118, 0.8518], ["Br", "2i", 0.3918, 0.9796, 0.3755], ["Br", "2i", 0.4311, 0.3634, 0.1277]], "relaxed_in": "r²SCAN+rVV10", "starting_structure": "a calculated one from the Alexandria database"}, "ground_state": {"method": "r²SCAN+rVV10", "program": "dft", "energy_above_hull_meV_per_atom": 83, "magnetic_order": "ferrimagnetic", "kind_of_order_is_decided_in_this_method": false}, "notes_on_the_results": {"notes": ["The electrons settled in another state when they were calculated again.", "The remaining notes are on the crystal's structure and ground state.", "The crystal's relaxation began in space group P-31c with 18 atoms in the primitive cell, and didn't keep that symmetry.", "The ground state's Fermi level lies less than 0.1 eV above a gap of about 0.7 eV, with 2 electrons between them for every 18 atoms, and less than 0.1 eV below a gap of about 0.8 eV, with 2 holes between them for every 18 atoms."]}, "run_times": {"this_calculation": ["r²SCAN+rVV10 single point with electric field gradients, 3 runs (36 atoms, spin-polarised): from 33 min (54 k-points) to 53 min (84 k-points) on 32 vCPUs (Intel Xeon), summing to 2.1 h.", "r²SCAN+rVV10 single point with electric field gradients, with its SCF unconverged, 4 runs (36 atoms, 54 k-points, spin-polarised): 21 to 61 min each on 16 vCPUs (Intel Xeon), summing to 2.8 h.", "Together these used 112 vCPU-hours."]}}